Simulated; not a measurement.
{"formula": "Ba3Mg2Au4Zn2", "space_group": "P-3m1", "property": "optical response and colour of a metal", "method": {"name": "r²SCAN", "program": "dft", "known_error": "In our tests on 21 metals, its reflectance near 633 nm missed the measured one by 4 percentage points in the median, but by 19 to 28 in copper, TiN and AuAl₂, and in an earlier test by 38 in VN."}, "notes": ["The spectrum is that of independent particles, without local fields or spin–orbit coupling. The free electrons' damping isn't calculated, but taken as 0.1 eV. The transitions between bands are smeared by 0.1 eV, and their lifetimes, which would smooth peaks and dips, are left out.", "A reflectance is a flat surface's at normal incidence, and the colour is that of its mirror reflection in daylight. They and ε are means over polarisations. The film is free-standing and has that mean ε, and the sunlight is AM1.5G. The sphere is far smaller than the wavelength, and a value for a range is a mean over photon energy. The dip is the lowest clear local minimum from 390 to 750 nm, and its place is only rough.", "r²SCAN puts the filled d bands of Au too high, so any transitions from them begin too low, in a true metal by some tenths of an eV.", "The lowest plasmon is taken as the first energy at which ε₁ rises through zero with an ε₂ under 2, or under 5 if that zero is sharp. The strongest peak of energy loss can lie far higher."], "values": {"unscreened_plasma_energy_of_free_electrons_eV": 3.73, "least_unscreened_plasma_energy_over_polarisations_eV": 3.2, "polarisation_of_plasmon_and_onset": "across c", "lowest_plasmon_eV": 7.88, "interband_onset_eV": null, "reflectance_percent": {"450 nm": 65, "550 nm": 61, "633 nm": 64, "650 nm": 65}, "permittivity_at_633_nm": {"ε1": -9.2, "ε2": 13}, "dip_in_reflectance": {"wavelength_nm": 550, "reflectance_percent": 61}, "interband_ε2": {"0.5 eV": 56, "0.75 eV": 40, "1 eV": 30, "1.25 eV": 28, "1.5 eV": 21, "2 eV": 13, "3 eV": 3.8, "5 eV": 5.1}, "plasmonic_quality_−ε1/ε2_at_633_nm": 0.69, "colour_CIELAB": {"L*": 84, "a*": 0, "b*": -3, "C*": 3}, "sunlight_absorbed_by_an_opaque_piece_percent": 34, "daylight_through_a_10_nm_film_percent": 32, "width_of_hyperbolic_range_eV": 0.0, "absorption_of_a_small_sphere_in_water_um2_per_um3": {"400 to 700 nm": 29, "700 to 1350 nm": 5.6}, "mean_interband_ε2_from_800_to_2500_nm": 33}, "structure": {"cell": {"a": 4.6, "c": 16.833}, "sites": [["Ba", "1a", 0, 0, 0], ["Ba", "2c", 0, 0, 0.2719], ["Mg", "2d", "1/3", "2/3", 0.4425], ["Au", "2d", "1/3", "2/3", 0.1349], ["Au", "2d", "1/3", "2/3", 0.6033], ["Zn", "2d", "1/3", "2/3", 0.8645]], "relaxed_in": "r²SCAN", "starting_structure": "a calculated one from the Alexandria database"}, "ground_state": {"method": "r²SCAN", "program": "dft", "energy_above_hull_meV_per_atom": 49, "magnetic_order": "none"}, "notes_on_the_results": {"notes": ["The free electrons' plasma energy is 3.73 eV (4.0 across c and 3.2 along c). The plasmon is given for light polarised across c, where the crystal conducts best. That polarisation's ε₁ first rises through zero at 4.17 eV, but with an ε₂ of 2.2 that is too damped to count as a plasmon. With such a loss a zero counts only if its width is under a fifth of its energy, and this one's width is 1.14 eV. The lowest zero that is sharp, or has little loss, is the plasmon at 7.88 eV. By axis, the lowest plasmons are: 7.88 eV (a zero at 4.17 eV is too damped) across c and 3.72 eV along c.", "Up to 8 eV, the mean ε₂ of the transitions between bands has a local peak of 5.2 at 5.2 eV. For light polarised across c, the ε₂ of the transitions between bands is already over 1 at 0.3 eV, the lowest energy that is looked at, so no onset is given. A clear window, in which it stays under 1 just above the plasmon, is looked for only where the plasmon lies under 5 eV.", "At 633 nm, depending on the polarisation, it reflects 66% across c and 61% along c, a contrast of 5 points.", "Between 0.5 and 5 eV, a small sphere of it in water absorbs with its most prominent peak at 3.49 eV, where its cross-section for each volume is 170 μm² per μm³ and ε is −3.3 + 1.7i for the polarisation that absorbs most. The sphere's plasmon needs ε₁ near −3.5 and a small ε₂.", "From 3.72 eV to 4.17 eV, ε₁ is negative for one polarisation and positive for another, and that is the widest of several such stretches. But to count as hyperbolic it has to be larger in size than ε₂ in both, and no such range is 0.05 eV wide. Within that stretch it comes nearest at 3.84 eV, where ε is −0.64 + 1.6i across c and 0.80 + 2.1i along c."]}, "run_times": {"this_property": ["r²SCAN single point with independent-particle optics (11 atoms, 225 k-points, 176 bands, k·p interpolation between the k-points): 95 s on 4 vCPUs (AMD EPYC)."]}}